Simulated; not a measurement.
{"formula": "Ba5Ag", "space_group": "C2/m", "property": "orbital make-up of the electronic states", "method": {"name": "r²SCAN, with Löwdin's projections of the states", "program": "our DFT code", "known_error": "In our tests on 61 crystals, our DFT code and VASP agreed within 0.05 eV on a centre and 1 point on a share nine times in ten, but another choice of orbitals often changes a share by 10 to 60% of itself, and typically moves a centre by 0.1 eV, or by 0.3 for an early metal's d and 0.7 for a metal's p."}, "notes": ["Our DFT code projects the states on free atoms' orbitals, made orthogonal by Löwdin's method, and our own script averages over energy, so counts and shares are approximate."], "caution": "Some of these results are doubtful; see the notes after them.", "structure": {"cell": {"a": 15.197, "b": 4.324, "c": 11.03, "beta": 113.65}, "sites": [["Ba", "2a", 0, 0, 0], ["Ba", "4i", 0.3282, 0, 0.2237], ["Ba", "4i", 0.3811, 0, 0.6179], ["Ag", "2c", 0, 0, 0.5]], "relaxed_in": "r²SCAN", "starting_structure": "a calculated one from the Alexandria database"}, "values": {"filled_shells": null, "shares_at_the_fermi_level_percent": null}, "ground_state": {"method": "r²SCAN", "program": "our DFT code", "energy_above_hull_meV_per_atom": 16, "magnetic_order": "antiferromagnetic"}, "notes_on_the_results": {"notes": ["A run for this analysis departs from the ground state's: a moment differs by 0.16 μB. So one of the two isn't converged, or they are in different states. For that reason its figures, which follow, don't count as the crystal's values. Filled states per atom, of the shells that this analysis covers, with their centre, and in brackets their mean energies around the 10% and the 90% mark: Ba 5p, 6.0 electrons at −14.71 eV (−14.96 to −14.43); Ag 4d, 9.9 electrons at −4.79 eV (−4.90 to −4.69). Energies are from the Fermi level, and states are counted down to −12 eV, or −17 for Ba 5p. A shell may have gaps between its marks, and a little weight in a distant band can pull either one far out.", "A run for this analysis departs from the ground state's: a moment differs by 0.21 μB. So one of the two isn't converged, or they are in different states. For that reason its figures, which follow, don't count as the crystal's values. States at the Fermi level, per eV and per atom of each element: Ba 5d 0.836 and Ag 4d 0.022. So the states there are 82% Ba 5d and 18% in other orbitals. The d shell of Ba is wide enough to take in part of its neighbours' states, so its share can be too high. All the states, of both spins, per eV and atom: 0.853 at the Fermi level. Below it they average 0.700 over 0.3 eV and 0.879 over 1.5 eV, and above it 1.241 and 1.626. Within 1.5 eV of the Fermi level, and averaged over about 0.1 eV, that density is highest (2.02) at +1.40 eV. It is lowest (0.35) at the lower end of that range.", "The remaining notes are on the crystal's structure and ground state.", "Only some starts reach its moments, and DFT often gives such a metal moments that the real one lacks, so this one's may not be real."]}, "run_times": {"this_property": ["Our DFT code, r²SCAN single point with density of states, 4 runs (6 atoms, 17×17×17 k-mesh for the density of states, spin-polarised): from 39 min (9×9×9 k-mesh) to 83 min (14×14×14 k-mesh) on 16 vCPUs, summing to 4.1 h.", "Our DFT code, r²SCAN single point with density of states, 2 runs (6 atoms, 14×14×14 k-mesh, 17×17×17 k-mesh for the density of states, spin-polarised): 54 to 69 min each on 32 vCPUs (Intel Xeon).", "Together these used 131 vCPU-hours.", "Of these, the runs added for the analysis of the shells (methods run: r²SCAN) used 60 vCPU-hours.", "Of these, the runs added for the analysis of the Fermi level (methods run: r²SCAN) used 71 vCPU-hours.", "A calculation may also rest on runs that weren't added for it."]}}